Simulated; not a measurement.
{"formula": "SrFeO3", "space_group": "Pm-3m", "property": "surface energy and work function", "of": {"face": "(2 1 0)", "termination": "half a plane of SrO, with FeO2 at 0.86 Å beneath it as cut"}, "method": {"name": "r²SCAN on a slab", "program": "dft", "known_error": "In our r²SCAN tests on four faces of Fe and Ni, work functions were 0.25 to 1.0 eV too low, and Fe's mean surface energy matched measurement; other magnets' are untested."}, "notes": ["The slab was started in the crystal's magnetic order, and no other was tried at the face.", "The surface stress is rough: in our test on one face of a metal, it went from 0.8 to 1.9 N/m with the mesh and the thickness.", "The moments are sizes, for each element's outermost atoms, however deep those lie. Each is within a sphere whose radius is about 0.4 of its atom's shortest bond, so a change in that bond at the face changes the value by that alone.", "The cut leaves half of one plane on each side, and a face that ends in a whole plane can have very different values.", "The cut breaks 30.5 Sr–O (2.71 Å) and 9.2 Fe–O (1.91 Å) bonds per nm², for the two new faces together.", "The slab's atoms weren't shaken in DFT, so any distortion that orders the orbitals at the face may have been missed. In our tests with a U on six faces whose ions have a choice of orbitals, shaking lowered two surface energies, by 12 and 23%.", "The slab is bare and stoichiometric. A learned potential (PET-OMat) chose its cut and starting positions, from which r²SCAN relaxed it. A reconstruction may have been missed, and no other thickness was tried.", "The remaining notes are on the crystal's structure and ground state.", "Without a U, r²SCAN can turn an insulating oxide or halide with moments into a metal.", "r²SCAN can give a metal moments that are too large, or that the real one lacks, and can choose the wrong order."], "caution": "Some of these results are doubtful; see the notes after them.", "structure": {"cell": {"a": 3.829}, "sites": [["Sr", "1a", 0, 0, 0], ["Fe", "1b", 0.5, 0.5, 0.5], ["O", "3c", 0, 0.5, 0.5]], "relaxed_in": "r²SCAN", "starting_structure": "a calculated one from the Materials Project", "slab": {"atoms": 60, "thickness_A": 10.3, "surface_cell": {"a": 7.66, "b": 8.56, "gamma": 90.0}}}, "values": {"surface_energy_J_per_m2": 1.22, "work_function_eV": 4.15, "tensile_surface_stress_averaged_over_directions_N_per_m": 0.3, "outer_atoms_move_out_from_slab_middle_A": {"Sr": -0.26, "O": -0.12}, "moment_within_spheres_of_topmost_atoms_μB": {"Fe": 2.99}, "their_moment_within_spheres_in_the_crystal_μB": {"Fe": 3.21}}, "ground_state": {"method": "r²SCAN", "program": "dft", "energy_above_hull_meV_per_atom": 0, "magnetic_order": "ferromagnetic"}, "notes_on_the_results": {"notes": ["In r²SCAN+U (U = 2.5 eV on Fe) the crystal is a metal. Here it's relaxed and cut without the U, which our slabs keep only for closed shells, or for magnets with a clear gap. The slab's d or f electrons may still have settled in other orbitals than the crystal's, which isn't checked directly.", "The remaining notes are on the crystal's structure and ground state.", "Learned potentials relaxed some other structures of this formula and put them higher, and DFT didn't calculate them, so one may still be lower."]}, "run_times": {"this_property": ["The learned potential PET-OMat, first guess at the structure, which DFT may not use (5 atoms): 11 s on 4 vCPUs (AMD EPYC).", "The learned potential PET-OMat, screening and relaxations of candidate slabs, 3 runs (at most 96 atoms): from 40 s (1 face) to 1.7 min (7 faces) on 16 vCPUs, summing to 3.4 min.", "r²SCAN relaxation in a fixed cell, 2 runs (spin-polarised, cell with vacuum): 32 s (15 atoms, 100 k-points, 5 steps) and 8.0 min (60 atoms, 25 k-points, 11 steps) on 16 vCPUs (Intel Xeon).", "r²SCAN single point, 2 runs (spin-polarised, cell with vacuum): 24 s (15 atoms, 225 k-points) and 7.3 min (60 atoms, 56 k-points) on 16 vCPUs (Intel Xeon).", "r²SCAN single point, 3 runs (spin-polarised): from 41 s (5 atoms, 3,825 k-points) to 4.1 min (40 atoms, 80 k-points, cell with vacuum) on 4 vCPUs, summing to 6.1 min.", "r²SCAN single point (10 atoms, 2,128 k-points, spin-polarised): 2.2 min on 16 vCPUs (Intel Xeon Platinum 8488C).", "r²SCAN relaxation in a fixed cell (40 atoms, 35 k-points, spin-polarised, cell with vacuum, 6 steps): 5 s on one H100 GPU.", "Together these used 6.2 vCPU-hours and 5 s of an H100.", "These runs were for 3 cuts of its faces together."]}}